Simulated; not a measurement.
{"material": "amorphous La₀.₈Be₀.₂O₁.₀₂N₀.₂₅ on monolayer WS₂", "family": "amorphous insulators on monolayer channels", "design": {"channel": "WS2", "host": "La", "guest": "Be", "share": 0.2, "nitrogen": 0.2}, "what": "one cell of amorphous La₀.₈Be₀.₂O₁.₀₂N₀.₂₅", "formula": "Be9La35N11O45", "method": "Quenched from the melt with the learned potential PET-MAD, which also gave the vibrations, and relaxed with its cell in r²SCAN (our DFT code). The gap with vibrations is from one snapshot, so its difference from the gap at rest is noisy. A gap is at Γ. It passes over one filled level for every 20 anions, and up to as many empty ones that are spread over fewer than ten atoms. The optical permittivity is from r²SCAN in VASP.", "check_against_measurements": {"summary": "This method failed its check, against 20 barriers for holes by photoemission on MoS₂ and WS₂ of one or more layers. A change of insulator was 1.31 eV off (root mean square), where 0.5 was allowed and predicting no change gives 1.28. The values were 1.0 eV off, and the worst, one each of TiO₂ and ZnO, 2.5 eV. Three changes of channel on silica were 0.95 eV off, against 0.57. Six conduction edges by internal photoemission were from 0.4 eV too low to 1.4 eV too high. These figures are from before hydrogen was tethered to the anions in the melt. The channel's gap, which the barrier for electrons subtracts, is unchecked, as are the density, the permittivity and the bonds.", "properties": {}}, "caveats": ["By our own rule, a cell is partly crystallised if its cations' strongest Bragg peak is over half a perfect crystal's. Glassy ones have 0.15 to 0.4 of it, and some lie between.", "The hybrid's gaps of these glasses can miss those of real films by about 2 eV either way. Silica's is 9.9 eV against a measured 8.9 (Afanas'ev and Stesmans, 2000)."], "quench_ps": 14.1, "partly_crystallised": false, "density_g_cm3": 5.73, "optical_permittivity_zz": 4.555, "gap_ev": {"r2scan": 2.387, "hse06": 3.113, "dielectric_dependent_pbe0": 3.621, "dielectric_dependent_pbe0_with_vibrations": 3.553}, "cations": {"Be": {"anions_around": 3.111, "median_bond_angstrom": 1.603}, "La": {"anions_around": 6.171, "median_bond_angstrom": 2.486}}, "largest_force_left_ev_angstrom": 0.06, "structure_from_learned_potential": {"lattice_angstrom": [[11.861, 0.0, 0.0], [0.0, 11.861, 0.0], [0.0, 0.0, 11.861]], "sites_fractional": [["O", 0.8605, 0.3167, 0.9619], ["Be", 0.4285, 0.4134, 0.4126], ["La", 0.1648, 0.6265, 0.0753], ["O", 0.2723, 0.7323, 0.4186], ["Be", 0.7025, 0.8662, 0.1544], ["N", 0.2431, 0.4482, 0.8868], ["La", 0.7124, 0.0902, 0.3051], ["Be", 0.3743, 0.2395, 0.9572], ["O", 0.383, 0.959, 0.7113], ["La", 0.7314, 0.9004, 0.8689], ["La", 0.9589, 0.9008, 0.5252], ["O", 0.2657, 0.7338, 0.6655], ["O", 0.4224, 0.3763, 0.5497], ["O", 0.4386, 0.5401, 0.7541], ["O", 0.7086, 0.1167, 0.888], ["La", 0.3543, 0.8927, 0.5217], ["O", 0.1583, 0.9089, 0.5784], ["La", 0.8659, 0.3592, 0.4028], ["La", 0.9195, 0.3888, 0.1305], ["O", 0.2217, 0.1704, 0.2884], ["O", 0.214, 0.4942, 0.6131], ["La", 0.9522, 0.8383, 0.1561], ["O", 0.9255, 0.9354, 0.8471], ["O", 0.6417, 0.4579, 0.0186], ["O", 0.7953, 0.3197, 0.7115], ["N", 0.5531, 0.5015, 0.3977], ["O", 0.1555, 0.9227, 0.8663], ["O", 0.4289, 0.2939, 0.3423], ["O", 0.3086, 0.971, 0.1034], ["La", 0.6482, 0.8655, 0.5362], ["La", 0.6344, 0.4038, 0.5741], ["La", 0.1261, 0.583, 0.418], ["O", 0.6614, 0.9766, 0.6977], ["O", 0.7874, 0.9253, 0.0687], ["O", 0.3863, 0.9158, 0.3153], ["O", 0.8088, 0.755, 0.5166], ["La", 0.3851, 0.589, 0.5695], ["O", 0.5291, 0.9103, 0.9057], ["La", 0.5896, 0.3796, 0.2262], ["La", 0.504, 0.0773, 0.8078], ["O", 0.0241, 0.9192, 0.345], ["O", 0.784, 0.4773, 0.2558], ["O", 0.4721, 0.3114, 0.9097], ["La", 0.6801, 0.3073, 0.879], ["Be", 0.1735, 0.4031, 0.9824], ["O", 0.561, 0.7713, 0.3735], ["La", 0.1568, 0.5942, 0.7706], ["La", 0.8772, 0.1129, 0.0206], ["Be", 0.0299, 0.8798, 0.9011], ["O", 0.5473, 0.0035, 0.4268], ["La", 0.2091, 0.3114, 0.494], ["La", 0.4286, 0.7739, 0.792], ["O", 0.3055, 0.1219, 0.5457], ["La", 0.8631, 0.6287, 0.6714], ["O", 0.5413, 0.6822, 0.9858], ["N", 0.0578, 0.7742, 0.9877], ["La", 0.7652, 0.1359, 0.6278], ["La", 0.7206, 0.6294, 0.0082], ["N", 0.8748, 0.2192, 0.2259], ["N", 0.0307, 0.022, 0.1246], ["O", 0.7974, 0.0058, 0.4733], ["N", 0.062, 0.3838, 0.3819], ["La", 0.4409, 0.5091, 0.9654], ["La", 0.3393, 0.3486, 0.7433], ["O", 0.7938, 0.5123, 0.5193], ["O", 0.0461, 0.7132, 0.6086], ["Be", 0.9673, 0.0501, 0.7936], ["O", 0.1571, 0.2654, 0.6785], ["La", 0.9857, 0.315, 0.7853], ["Be", 0.1566, 0.7847, 0.6177], ["La", 0.1955, 0.0675, 0.7054], ["Be", 0.5262, 0.896, 0.3222], ["La", 0.4579, 0.8462, 0.0797], ["La", 0.41, 0.106, 0.2209], ["O", 0.565, 0.2244, 0.683], ["N", 0.6959, 0.2501, 0.4637], ["N", 0.1127, 0.4203, 0.0932], ["La", 0.1797, 0.0844, 0.0034], ["La", 0.211, 0.8607, 0.2612], ["O", 0.7513, 0.7405, 0.1784], ["N", 0.0224, 0.1411, 0.8785], ["La", 0.4854, 0.1784, 0.5018], ["N", 0.594, 0.9292, 0.2038], ["N", 0.3019, 0.4908, 0.3833], ["O", 0.5867, 0.1916, 0.2002], ["O", 0.0812, 0.6892, 0.2422], ["Be", 0.1816, 0.8094, 0.9264], ["La", 0.417, 0.6313, 0.2983], ["O", 0.9595, 0.0675, 0.663], ["O", 0.2752, 0.7202, 0.9152], ["O", 0.3131, 0.7241, 0.1582], ["La", 0.2577, 0.3586, 0.2244], ["O", 0.7575, 0.7032, 0.8269], ["O", 0.4918, 0.7619, 0.6088], ["La", 0.7181, 0.6336, 0.3653], ["La", 0.0368, 0.1165, 0.2951], ["O", 0.3296, 0.2239, 0.0756], ["O", 0.979, 0.5178, 0.7757], ["O", 0.4188, 0.4769, 0.1578], ["O", 0.3207, 0.1657, 0.8568]]}, "structure_after_r2scan": {"lattice_angstrom": [[11.845, -0.025, -0.012], [-0.025, 11.896, -0.016], [-0.012, -0.016, 11.962]], "sites_fractional": [["O", 0.86, 0.3144, 0.9596], ["Be", 0.4278, 0.4144, 0.4118], ["La", 0.1635, 0.6258, 0.0745], ["O", 0.2706, 0.7324, 0.4172], ["Be", 0.7016, 0.8647, 0.1565], ["N", 0.2433, 0.4457, 0.8879], ["La", 0.7141, 0.088, 0.3029], ["Be", 0.3759, 0.24, 0.9548], ["O", 0.3818, 0.9596, 0.7109], ["La", 0.7297, 0.9005, 0.8681], ["La", 0.959, 0.8995, 0.5241], ["O", 0.2657, 0.7339, 0.6631], ["O", 0.4245, 0.3768, 0.548], ["O", 0.4365, 0.5403, 0.7558], ["O", 0.7076, 0.1185, 0.8848], ["La", 0.3525, 0.8915, 0.5219], ["O", 0.1579, 0.9086, 0.5788], ["La", 0.8668, 0.36, 0.3986], ["La", 0.9141, 0.389, 0.1261], ["O", 0.2189, 0.1673, 0.2744], ["O", 0.2193, 0.4915, 0.6169], ["La", 0.9496, 0.8376, 0.1574], ["O", 0.9248, 0.9402, 0.8586], ["O", 0.6456, 0.4603, 0.0146], ["O", 0.7963, 0.3216, 0.7092], ["N", 0.552, 0.5013, 0.3948], ["O", 0.1547, 0.9236, 0.8712], ["O", 0.4252, 0.2948, 0.3426], ["O", 0.3084, 0.9696, 0.1024], ["La", 0.6484, 0.8659, 0.536], ["La", 0.6374, 0.401, 0.5718], ["La", 0.1267, 0.5839, 0.4169], ["O", 0.6619, 0.976, 0.6973], ["O", 0.7839, 0.9239, 0.07], ["O", 0.3848, 0.9163, 0.3164], ["O", 0.809, 0.7558, 0.5176], ["La", 0.3893, 0.5885, 0.571], ["O", 0.5285, 0.9124, 0.9063], ["La", 0.5888, 0.3793, 0.227], ["La", 0.504, 0.0783, 0.806], ["O", 0.0214, 0.9172, 0.3432], ["O", 0.7822, 0.4766, 0.2571], ["O", 0.474, 0.3113, 0.9064], ["La", 0.682, 0.3092, 0.8755], ["Be", 0.1729, 0.4023, 0.9829], ["O", 0.5591, 0.7709, 0.3755], ["La", 0.1601, 0.5935, 0.7701], ["La", 0.8758, 0.1118, 0.0187], ["Be", 0.03, 0.8845, 0.9097], ["O", 0.5476, 0.0016, 0.4267], ["La", 0.2101, 0.3146, 0.4973], ["La", 0.4263, 0.7768, 0.7923], ["O", 0.3061, 0.1231, 0.545], ["La", 0.865, 0.6275, 0.67], ["O", 0.5432, 0.6836, 0.9839], ["N", 0.058, 0.7763, 0.9938], ["La", 0.7672, 0.1351, 0.629], ["La", 0.7226, 0.633, 0.0052], ["N", 0.8744, 0.2198, 0.2217], ["N", 0.0278, 0.022, 0.1239], ["O", 0.8003, 0.0082, 0.4745], ["N", 0.063, 0.386, 0.3891], ["La", 0.4433, 0.5091, 0.9655], ["La", 0.3411, 0.3485, 0.7426], ["O", 0.7941, 0.5128, 0.5165], ["O", 0.0448, 0.714, 0.6117], ["Be", 0.9689, 0.0491, 0.7982], ["O", 0.1564, 0.2642, 0.6794], ["La", 0.989, 0.3153, 0.7879], ["Be", 0.1555, 0.7849, 0.6186], ["La", 0.1946, 0.0675, 0.7072], ["Be", 0.5252, 0.896, 0.3238], ["La", 0.4586, 0.8461, 0.08], ["La", 0.4082, 0.1049, 0.2217], ["O", 0.5639, 0.2237, 0.6807], ["N", 0.6976, 0.2506, 0.4637], ["N", 0.1097, 0.4171, 0.0917], ["La", 0.1814, 0.088, 0.0075], ["La", 0.2104, 0.8587, 0.2587], ["O", 0.7501, 0.74, 0.1789], ["N", 0.0256, 0.1425, 0.8794], ["La", 0.4861, 0.178, 0.4991], ["N", 0.593, 0.9276, 0.2058], ["N", 0.3014, 0.4905, 0.3838], ["O", 0.5857, 0.1908, 0.2081], ["O", 0.0814, 0.6859, 0.2405], ["Be", 0.1797, 0.8095, 0.9291], ["La", 0.415, 0.632, 0.2996], ["O", 0.9595, 0.0602, 0.6686], ["O", 0.2727, 0.721, 0.9142], ["O", 0.3135, 0.723, 0.1571], ["La", 0.2569, 0.3584, 0.2233], ["O", 0.7598, 0.705, 0.824], ["O", 0.4924, 0.7626, 0.6108], ["La", 0.7166, 0.6333, 0.3652], ["La", 0.035, 0.1139, 0.2907], ["O", 0.3363, 0.2252, 0.0742], ["O", 0.9814, 0.5181, 0.7747], ["O", 0.4186, 0.4784, 0.1564], ["O", 0.3207, 0.1651, 0.8575]]}, "run_times": ["r²SCAN and HSE06 on the channel in our DFT code, 2 runs (3 to 12 atoms): 22 to 28 s each on 16 vCPUs (AMD EPYC, Intel Xeon).", "melt, quench and vibrations of the glass with PET-MAD, 6 runs (100 atoms): 1,671 to 2,107 s each on 4 vCPUs (AMD EPYC).", "r²SCAN relaxation of the glass in our DFT code, 6 runs (100 atoms): 109 to 633 s each on 16 vCPUs (AMD EPYC).", "levels of the glass in our DFT code, once with HSE06 and twice with dielectric-dependent PBE0, 6 runs (100 atoms): 277 to 577 s each on 16 vCPUs (AMD EPYC).", "melt and quench of the film with PET-MAD, 16 runs (123 atoms): 926 to 7,064 s each on 4 vCPUs (AMD EPYC, Intel Xeon).", "relaxation of the sheet on the film with PET-MAD and D3, 16 runs (159 atoms): 321 to 2,666 s each on 4 vCPUs (AMD EPYC, Intel Xeon).", "r²SCAN+rVV10 relaxation of the stack in our DFT code, 16 runs (159 atoms): 98 to 328 s each on 16 vCPUs (AMD EPYC, Intel Xeon)."]}